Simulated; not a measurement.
{"formula": "C10H8I2N2O2Pb", "space_group": "C2/c", "property": "orbital make-up of the electronic states", "method": {"name": "r²SCAN+rVV10, with Löwdin's projections of the states", "program": "our DFT code", "known_error": "In our tests on 61 crystals, our DFT code and VASP agreed within 0.05 eV on a centre and 1 point on a share nine times in ten, but another choice of orbitals often changes a share by 10 to 60% of itself, and typically moves a centre by 0.1 eV, or by 0.3 for an early metal's d and 0.7 for a metal's p."}, "notes": ["Our DFT code projects the states on free atoms' orbitals, made orthogonal by Löwdin's method, and our own script averages over energy, so counts and shares are approximate.", "A shell's centre is the mean energy of the middle 80% of its filled states, over all its element's atoms, and its marks are the means around their 10% and 90% points. Its count includes its share of the bonds, so a formally empty shell has one too.", "Energies are from the valence-band top, and states are counted down to −12 eV, or −17 for Pb 6s. A shell may have gaps between its marks, so its centre is a mean and needn't be a level. Weight in a distant band can pull a mark far out, and the centre too.", "The shares of the highest filled and the lowest empty state are means over any states that are degenerate with them. Those within 0.3 eV can differ, since a flatter band nearby can outweigh that state.", "The rest of the states lies in shells that aren't named, such as most elements' outer s, or in no orbital, as between the atoms.", "These states are calculated without spin–orbit coupling, which would split I 5p and Pb 6p.", "The remaining notes are on the crystal's structure and ground state.", "The gap in r²SCAN+rVV10 is typically 20 to 30% too narrow, by our tests.", "With spin–orbit coupling a gap in r²SCAN+rVV10 is usually too narrow, so it needn't be nearer the real one than the gap without."], "caution": "Some of these results are doubtful; see the notes after them.", "values": {"filled_shells": {"N 2p": {"electrons_per_atom": 2.2, "centre_eV": -6.95, "lower_mark_eV": -8.8, "upper_mark_eV": -2.8}, "H 1s": {"electrons_per_atom": 0.6, "centre_eV": -6.22, "lower_mark_eV": -8.9, "upper_mark_eV": -4.4}, "Pb 6s": {"electrons_per_atom": 1.9, "centre_eV": -6.28, "lower_mark_eV": -9.5, "upper_mark_eV": -1.4}, "Pb 6p": {"electrons_per_atom": 1.3, "centre_eV": -3.1, "lower_mark_eV": -10.3, "upper_mark_eV": -1.1}, "C 2p": {"electrons_per_atom": 2.6, "centre_eV": -5.32, "lower_mark_eV": -8.9, "upper_mark_eV": -1.8}, "O 2p": {"electrons_per_atom": 4.5, "centre_eV": -3.35, "lower_mark_eV": -8.3, "upper_mark_eV": -1.0}, "I 5p": {"electrons_per_atom": 5.5, "centre_eV": -0.84, "lower_mark_eV": -1.9, "upper_mark_eV": -0.2}}, "shares_within_0.3_eV_of_the_valence_band_top_percent": {"I 5p": 71, "Pb 6s": 11, "O 2p": 7, "C 2p": 6, "Pb 6p": 1, "N 2p": 1, "the rest": 1}, "shares_within_0.3_eV_of_the_conduction_band_bottom_percent": {"C 2p": 62, "N 2p": 22, "O 2p": 7, "Pb 6p": 3, "I 5p": 1, "the rest": 4}, "shares_of_the_highest_filled_state_percent": {"I 5p": 73, "Pb 6s": 11, "O 2p": 6, "C 2p": 5, "Pb 6p": 2, "N 2p": 2, "the rest": 1}, "shares_of_the_lowest_empty_state_percent": {"C 2p": 59, "N 2p": 24, "Pb 6p": 7, "O 2p": 5, "I 5p": 1, "H 1s": 1, "the rest": 4}}, "structure": {"cell": {"a": 18.708, "b": 8.456, "c": 9.513, "beta": 115.13}, "sites": [["N", "8f", 0.089, 0.0938, 0.2923], ["H", "8f", 0.0374, 0.2371, 0.9173], ["H", "8f", 0.1823, 0.2452, 0.0814], ["H", "8f", 0.1992, 0.1904, 0.3599], ["H", "8f", 0.2339, 0.4745, 0.9476], ["Pb", "4e", 0, 0.4345, 0.25], ["C", "8f", 0.0422, 0.0246, 0.8032], ["C", "8f", 0.0759, 0.1468, 0.9071], ["C", "8f", 0.1566, 0.1494, 0.9997], ["C", "8f", 0.1678, 0.0923, 0.3801], ["C", "8f", 0.2028, 0.0285, 0.9841], ["O", "8f", 0.058, 0.208, 0.1914], ["I", "8f", 0.1221, 0.3907, 0.6075]], "relaxed_in": "r²SCAN+rVV10", "starting_structure": "a measured one from the Crystallography Open Database"}, "ground_state": {"method": "r²SCAN+rVV10", "program": "our DFT code", "energy_above_hull_meV_per_atom": 346, "magnetic_order": "none"}, "notes_on_the_results": {"notes": ["What a shell has below the lowest energy that is counted, as in the 2s bands of N, O and F, is left out, so its count can be short. That limit may run through a band here, so the marks and centres of Pb 6p may depend on it."]}, "run_times": {"this_property": ["Our DFT code, r²SCAN+rVV10 single point with density of states (50 atoms, 48 k-points, 448-point k-mesh for the density of states): 2.6 min on 16 vCPUs (AMD EPYC)."]}}